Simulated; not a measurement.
{"formula": "CaCu4As2", "space_group": "R-3m", "property": "orbital make-up of the electronic states", "method": {"name": "r²SCAN, with Löwdin's projections of the states", "program": "our DFT code", "known_error": "In our tests on 61 crystals, our DFT code and VASP agreed within 0.05 eV on a centre and 1 point on a share nine times in ten, but another choice of orbitals often changes a share by 10 to 60% of itself, and typically moves a centre by 0.1 eV, or by 0.3 for an early metal's d and 0.7 for a metal's p."}, "notes": ["Our DFT code projects the states on free atoms' orbitals, made orthogonal by Löwdin's method, and our own script averages over energy, so counts and shares are approximate.", "A shell's centre is the mean energy of the middle 80% of its filled states, over all its element's atoms, and its marks are the means around their 10% and 90% points. Its count includes its share of the bonds, so a formally empty shell has one too.", "Energies are from the Fermi level, and states are counted down to −12 eV, or −17 for As 4s and As 4p. A shell may have gaps between its marks, so its centre is a mean and needn't be a level. Weight in a distant band can pull a mark far out, and the centre too.", "Densities of states are of both spins, and are converged to about 5%, except beside narrow peaks and in dips. Those at the Fermi level are averaged over about 0.1 eV, so beside a steep edge they take in its tail.", "The rest of the states lies in shells that aren't named, such as most elements' outer s, or in no orbital, as between the atoms. Most metals' empty p shells aren't projected on, so their neighbours' counts and shares take in part of that weight.", "The empty d shell of Ca is projected on for the shares, and not for the counts.", "The d shell of Ca is wide enough to take in part of the neighbours' states, so its weight at the Fermi level can be too high.", "The remaining notes are on the crystal's structure and ground state.", "A real form can lie above another if it is made at high pressure or temperature. DFT can also misrank two forms, as r²SCAN puts rutile above anatase, and hcp Co above bcc."], "values": {"filled_shells": {"Cu 3d": {"electrons_per_atom": 9.8, "centre_eV": -3.22, "lower_mark_eV": -4.6, "upper_mark_eV": -2.0}, "As 4s": {"electrons_per_atom": 1.7, "centre_eV": -11.74, "lower_mark_eV": -12.6, "upper_mark_eV": -6.1}, "As 4p": {"electrons_per_atom": 4.5, "centre_eV": -3.81, "lower_mark_eV": -6.4, "upper_mark_eV": -0.9}}, "states_at_the_fermi_level_per_eV_per_atom": 0.19, "mean_states_per_eV_per_atom_in_ranges_from_the_fermi_level": {"−1.5 to 0 eV": 0.4, "−0.3 to 0 eV": 0.21, "0 to 0.3 eV": 0.17, "0 to 1.5 eV": 0.16}, "shares_at_the_fermi_level_percent": {"As 4p": 28, "Ca 3d": 21, "Cu 3d": 18, "As 4s": 1, "the rest": 32}, "states_at_the_fermi_level_per_eV_per_atom_of_its_element": {"Ca 3d": 0.28, "Cu 3d": 0.057, "As 4s": 0.01, "As 4p": 0.18}}, "structure": {"cell": {"a": 4.12, "c": 22.65}, "sites": [["Ca", "3a", 0, 0, 0], ["Cu", "6c", 0, 0, 0.1449], ["Cu", "6c", 0, 0, 0.4386], ["As", "6c", 0, 0, 0.2523]], "relaxed_in": "r²SCAN", "starting_structure": "a calculated one from the Materials Project"}, "ground_state": {"method": "r²SCAN", "program": "our DFT code", "energy_above_hull_meV_per_atom": 15, "magnetic_order": "none"}, "notes_on_the_results": {"notes": ["Within 1.5 eV of the Fermi level the density of states, per eV and atom and averaged over about 0.1 eV, is highest (0.83) at the lower end of that range. Within 1.5 eV of the Fermi level it is lowest (0.12) at +0.65 eV.", "The remaining notes are on the crystal's structure and ground state.", "The crystal lies 15 meV per atom above another structure of this formula, one built by analogy with a form of CaCu₄P₂, in space group P4_2/mnm."]}, "run_times": {"this_property": ["Our DFT code, r²SCAN single point with density of states, 2 runs (7 atoms, 10×10×10 k-mesh, 19×19×19 k-mesh for the density of states): 23 to 28 s each on 16 vCPUs (AMD EPYC).", "Of these, the runs added for the analysis of the shells (methods run: r²SCAN) used 6.1 vCPU-minutes.", "Of these, the runs added for the analysis of the Fermi level (methods run: r²SCAN) used 7.5 vCPU-minutes.", "A calculation may also rest on runs that weren't added for it."]}}